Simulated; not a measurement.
{"formula": "Co2Ni5Cu", "space_group": "Immm", "property": "magnetic ground state among collinear orders", "method": {"name": "r²SCAN", "program": "dft", "known_error": "On metals of V to Ni other than oxides and halides in our tests, it told rightly whether a magnet has a net moment or is an antiferromagnet in 82 of 96, made strong magnets' net moments 14% too large on average, and gave moments to 13 of 22 that have no magnetic order. Its competing phases and elements may have used any of our builds. Put on one zero, their energies agreed within 0.13 meV per atom in nine of ten, but about one magnetic run in fifty ended in another state."}, "notes": ["The moments are spins alone, and a site's is that within a sphere whose radius is about 0.4 of its atom's shortest bond.", "A label such as Ni1 counts that element's sites, in the structure's order.", "Moments that are too large can reverse the polarisation's sign, as they do in iron.", "r²SCAN puts the magnetic metals Cr, Fe and Co too low in energy beside many of their compounds, so one that has been made can seem unstable, most of all where that element is among its competing phases.", "In our tests r²SCAN made most magnetic metals' net moments too large, a few by over half. A weak moment can be several times too large, and even a large one may not be real."], "caution": "Some of these results are doubtful; see the notes after them.", "values": {"magnetic_order": "ferromagnetic", "kind_of_order_is_decided_in_this_method": true, "net_moment_μB_per_formula_unit": 7.13, "magnetisation_T": 0.96, "site_moments_μB": {"Co": 2.0, "Ni1": 0.76, "Ni2": 0.74}, "spin_polarisation_at_fermi_level_percent": -66, "list_of_orders": [{"order": "parallel spins", "energy_meV_per_magnetic_atom": 0}, {"order": "spins opposed in all of the Co–Ni2 pairs at 2.32 Å, none of the Ni2–Ni2 pairs at 2.40 Å and none of the Co–Co pairs at 2.43 Å (0.4 to 0.8 μB on Ni)", "energy_meV_per_magnetic_atom": 75}, {"order": "spins opposed in half of the Co–Ni2 pairs at 2.32 Å, none of the Ni2–Ni2 pairs at 2.40 Å and none of the Co–Co pairs at 2.43 Å (0.4 μB on Ni)", "energy_meV_per_magnetic_atom": 83}]}, "structure": {"cell": {"a": 2.428, "b": 7.699, "c": 9.272}, "sites": [["Co", "4i", 0, 0, 0.2549], ["Ni", "2a", 0, 0, 0], ["Ni", "8l", 0, 0.2667, 0.3708], ["Cu", "2d", 0.5, 0, 0.5]], "relaxed_in": "r²SCAN", "starting_structure": "a calculated one from the Alexandria database"}, "ground_state": {"method": "r²SCAN", "program": "dft", "energy_above_hull_meV_per_atom": 109}, "notes_on_the_results": {"notes": ["By their coarse meshes of k-points, the list's energies can be several meV off.", "The polarisation is averaged over about 0.1 eV, and is negative since it favours the minority spin.", "This is the lowest state found from 19 collinear starts. The list's distances and energies, per Co or Ni atom, are from rougher runs with fewer k-points, on the structure relaxed from parallel spins. With the two compared states relaxed and with the full k-points, the best other state lies 74 meV per Co or Ni atom higher. The list leaves out further states, from +84 up."]}}